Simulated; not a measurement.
{"formula": "MgFeTeO6", "space_group": "P312", "property": "band gap and magnetic moments under pressure", "method": {"name": "r²SCAN+U (U = 2.5 eV on Fe), from cells of slightly less and more volume with the shape and atoms relaxed, at 0 K", "program": "dft", "known_error": "In our tests of r²SCAN on nine mostly stiff crystals without moments, the gap's dE/d ln V was on average 1.0 eV from the measured one and its dE/dP 7 meV per GPa, though a soft crystal's error per GPa can be many times that, and those tests say nothing of a magnet's slopes."}, "notes": ["The slopes leave out spin–orbit coupling, which can change them.", "The remaining notes are on the crystal's structure and ground state.", "In our tests on oxides, the gap in r²SCAN with a U missed measured ones by 0.5 eV on average, and was about as often too wide as too narrow.", "r²SCAN+U can choose the wrong magnetic order, or give one to a crystal that really has none."], "caution": "Some of these results are doubtful; see the notes after them.", "values": {"gap_slope_with_pressure_meV_per_GPa": -7.6, "gap_slope_with_log_volume_eV": 0.87, "least_direct_gap_slope_with_log_volume_eV": 0.33, "log_moment_slope_with_log_volume": 0.21, "hydrostatic_bulk_modulus_GPa": 115}, "structure": {"cell": {"a": 5.022, "c": 4.543}, "sites": [["Mg", "1a", 0, 0, 0], ["Fe", "1d", "1/3", "2/3", 0.5], ["Te", "1f", "2/3", "1/3", 0.5], ["O", "6l", -0.0023, 0.3539, 0.7313]], "relaxed_in": "r²SCAN+U (U = 2.5 eV on Fe)", "starting_structure": "a guess, made by putting other elements into a structure that a learned potential had relaxed, and scaling its cell"}, "ground_state": {"method": "r²SCAN+U", "program": "dft", "energy_above_hull_meV_per_atom": 101, "band_gap_eV": 0.68, "band_gap_with_spin_orbit_eV": 0.67, "magnetic_order": "antiferromagnetic"}, "notes_on_the_results": {"notes": ["With 2% less and more volume (steps of 0.02 in ln V), and the shape and atoms relaxed, in the same magnetic order, the pressure changes by +2.43 and −2.17 GPa, which is a bulk modulus of 115 GPa. Each 1% of volume changes a by 0.21% and c by 0.59%.", "The r²SCAN+U gap changes by −17 meV when squeezed and by +18 meV when stretched, so dE/d ln V is 0.87 eV and dE/dP is −7.6 meV per GPa.", "The least direct gap changes by −6 meV when squeezed and by +7 meV when stretched, so its dE/d ln V is 0.33 eV and its dE/dP is −2.9 meV per GPa.", "The integral of the spin density's size, which is 0.49 μB per atom, changes by −0.42% when squeezed and by +0.40% when stretched, so d ln m/d ln V is 0.21.", "A slope of under 1 eV in the volume is within the method's error, so even its sign is unsure.", "The remaining notes are on the crystal's structure and ground state.", "In its magnetic order, a distortion strains the crystal by up to 2.6% and shifts atoms by up to 0.07 Å, which is averaged out in the structure that is given."]}, "run_times": {"this_property": ["r²SCAN+U relaxation in a fixed cell, 7 runs (18 atoms, 180 k-points, spin-polarised): from 19 s (1 step) to 55 s (6 steps) on 16 vCPUs (AMD EPYC), summing to 4.2 min.", "r²SCAN+U single point with band energies, 3 runs (18 atoms, 180 k-points, bands at 53 k-points, spin-polarised): 17 to 24 s each on 16 vCPUs, summing to 62 s.", "Together these used 83 vCPU-minutes."]}}